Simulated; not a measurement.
{"formula": "C6H8MnO4", "space_group": "C2/c", "property": "band gap and magnetic moments under pressure", "method": {"name": "r²SCAN+rVV10, from cells of slightly less and more volume with the shape and atoms relaxed, at 0 K", "program": "dft", "known_error": "In our tests of r²SCAN on nine mostly stiff crystals without moments, the gap's dE/d ln V was on average 1.0 eV from the measured one and its dE/dP 7 meV per GPa, though a soft crystal's error per GPa can be many times that, and those tests say nothing of a magnet's slopes."}, "notes": ["The remaining notes are on the crystal's structure and ground state.", "Without a U, the gap in r²SCAN+rVV10 of a compound with moments on an open d shell can be several times too narrow.", "r²SCAN+rVV10 can choose the wrong magnetic order, or give one to a crystal that really has none."], "structure": {"cell": {"a": 13.629, "b": 11.492, "c": 4.813, "beta": 108.81}, "sites": [["Mn", "4e", 0, 0.0762, 0.25], ["H", "8f", 0.0836, 0.3465, 0.1452], ["H", "8f", 0.1204, 0.3968, 0.8443], ["H", "8f", 0.2029, 0.4196, 0.2097], ["H", "8f", 0.2296, 0.2041, 0.2738], ["C", "8f", 0.1271, 0.1589, 0.8539], ["C", "8f", 0.149, 0.3585, 0.0635], ["C", "8f", 0.2032, 0.2425, 0.0546], ["O", "8f", 0.0987, 0.0708, 0.9711], ["O", "8f", 0.0957, 0.1801, 0.5837]], "relaxed_in": "r²SCAN+rVV10", "starting_structure": "a measured one from the Crystallography Open Database"}, "values": {"gap_slope_with_pressure_meV_per_GPa": -76.0, "gap_slope_with_log_volume_eV": 2.01, "least_direct_gap_slope_with_log_volume_eV": 2.4, "log_moment_slope_with_log_volume": 0.03, "hydrostatic_bulk_modulus_GPa": 26.5}, "ground_state": {"method": "r²SCAN+rVV10", "program": "dft", "energy_above_hull_meV_per_atom": 103, "band_gap_eV": 3.17, "magnetic_order": "antiferromagnetic"}, "notes_on_the_results": {"notes": ["With 2% less and more volume (steps of 0.02 in ln V), and the shape and atoms relaxed, in the same magnetic order, the pressure changes by +0.56 and −0.50 GPa, which is a bulk modulus of 26.5 GPa. Each 1% of volume changes a by 0.00%, b by 0.71% and c by 0.39%, and the angles too.", "The r²SCAN+rVV10 gap changes by −38 meV when squeezed and by +43 meV when stretched, so dE/d ln V is 2.01 eV and dE/dP is −76.0 meV per GPa.", "The least direct gap changes by −48 meV when squeezed and by +48 meV when stretched, so its dE/d ln V is 2.40 eV and its dE/dP is −90.5 meV per GPa.", "The integral of the spin density's size, which is 0.26 μB per atom, changes by −0.05% when squeezed and by +0.06% when stretched, so d ln m/d ln V is 0.03."]}, "run_times": {"this_property": ["r²SCAN+rVV10 relaxation in a fixed cell, 9 runs (38 atoms, 112 k-points, spin-polarised): from 79 s (4 steps) to 2.3 min (9 steps) on 16 vCPUs (AMD EPYC), summing to 15 min.", "r²SCAN+rVV10 single point with band energies, 3 runs (38 atoms, 112 k-points, bands at 51 k-points, spin-polarised): 44 to 49 s each on 16 vCPUs (AMD EPYC), summing to 2.3 min.", "Together these used 4.6 vCPU-hours."]}}